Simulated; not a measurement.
{"formula": "Ca3SiO", "space_group": "Imma", "property": "core-level shift in X-ray photoemission", "of": {"line": "Si 2p", "reference": "silicon, in space group 227"}, "method": {"name": "r²SCAN without spin–orbit coupling, with a core electron taken out of one atom in a supercell of 40 atoms, and the valence electrons relaxed (ΔSCF). Our own script subtracts the reference crystal's result", "program": "VASP 6.6.1, with our DFT code and pydefect 0.10.1 for a charged supercell's images", "known_error": "In our tests on 16 lines of oxides with a gap, 11 shifts were 0.4 to 1.5 eV above the measured ones, by 1.1 on average, and the others, which were Ti's and those of the narrow-gap Bi₂O₂Se, were up to 0.8 below them."}, "notes": ["The hole leaves the supercell charged. The screening part includes a correction of +0.15 eV for its periodic images, with the electrons' permittivity of 14.2 to 14.3 that our DFT code gives in r²SCAN.", "Counted from the valence band's top, as the known error's measurements of such crystals are too, a shift tells as much of that top as of the atom's charge. Counted from the Fermi level, as most spectra are, the line would lie higher by up to that top's real distance from the conduction band. The top is r²SCAN's, whose error differs between kinds of state, so a small shift between two crystals with unlike tops may be the functional's.", "The reference is counted from its valence band's top, so the shift is higher than it would be from its Fermi level, by up to its gap. The reference's hole is corrected for its periodic images, and that is subtracted with it.", "A positive shift is a higher binding energy than the reference's. The initial-state part is from the level's depth in the ground state, and the screening part is positive where the hole is screened less well than in the reference. Satellites, vibrations and surfaces are left out.", "The level's depth is from the crystal's own cell, and the screening part from two runs of the supercell with the same settings, with the hole and without. There the hole's atom is a species of its own, and the others may have softer PAW files.", "The reference was calculated at its measured structure.", "The remaining notes are on the crystal's structure and ground state.", "A measured crystal that otherwise matches it is reported with a distortion to a lower symmetry, which the calculated one lacks."], "caution": "The crystal's structure or ground state is in some doubt; see the notes after the results.", "structure": {"cell": {"a": 6.636, "b": 9.387, "c": 6.659}, "sites": [["Ca", "4e", 0, 0.25, 0.0361], ["Ca", "8g", 0.25, 0.5184, 0.25], ["Si", "4e", 0, 0.25, 0.501], ["O", "4a", 0, 0, 0]], "relaxed_in": "r²SCAN", "starting_structure": "a calculated one from the Materials Project"}, "values": {"binding_energy_from_the_valence_band_top_eV": 97.88, "binding_energy_shift_eV": -0.91, "initial_state_part_eV": -0.69, "screening_part_eV": -0.22, "counted_from": "the valence band's top", "reference_counted_from": "the valence band's top"}, "ground_state": {"method": "r²SCAN", "program": "our DFT code", "energy_above_hull_meV_per_atom": 0, "magnetic_order": "none"}, "notes_on_the_results": {"notes": ["The remaining notes are on the crystal's structure and ground state.", "In r²SCAN, a gap as narrow as this crystal's is often half the real one, or less."]}, "run_times": {"this_property": ["Our DFT code, r²SCAN DFPT permittivity and Born charges with their ground state (10 atoms, 180 k-points, 1,215-point k-mesh for the density and further k-points of its own for the field's response): 2.0 min on 16 vCPUs (AMD EPYC).", "Our DFT code, r²SCAN DFPT permittivity and Born charges with their ground state (2 atoms, 9×9×9 k-mesh, 9×9×9 k-mesh for the density and further k-points of its own for the field's response): 3 s on 4 vCPUs (AMD EPYC).", "pydefect, image-charge correction, 2 runs: 1 to 2 s each on 4 vCPUs (AMD EPYC).", "Its runs, timed or not, include those on its reference."]}}